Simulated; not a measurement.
{"material": "amorphous Hf₀.₇Si₀.₃O₂ on 4H-SiC", "family": "amorphous insulators on GaN and silicon carbide", "design": {"channel": "4H-SiC", "host": "Hf", "guest": "Si", "share": 0.3, "nitrogen": 0}, "what": "one cell of amorphous Hf₀.₇Si₀.₃O₂", "formula": "Hf24O68Si10", "method": "Quenched from the melt with the learned potential PET-MAD, which also gave the vibrations, and relaxed with its cell in r²SCAN (our DFT code). The gap with vibrations is from one snapshot, so its difference from the gap at rest is noisy. A gap is at Γ. It passes over one filled level for every 20 anions, and up to as many empty ones that are spread over fewer than ten atoms. The optical permittivity is from r²SCAN in VASP.", "check_against_measurements": {"summary": "Barriers for holes were compared with 18 photoemission values from three groups, mostly of simple oxides on GaN. A change of insulator within one group's values was 0.63 eV off, against 1.03 eV for predicting no change, but among the metal oxides alone it was hardly better than predicting no change. Barriers for electrons failed the same check (1.6 eV off, no better than no change), and oxynitrides, the interface's own dipole and the other properties are unchecked.", "properties": {"barrier for holes": {"bar": "missed, with an error in a change of 0.63 eV, where 0.5 was allowed and predicting no change gives 1.03", "least_change_taken_as_resolved": "0.65 eV"}}, "failed": {"barrier for electrons": "an error in a change of 1.63 eV, against a bar of 0.50 and 1.60 for predicting no change"}}, "known_limit": "Against 12 measured cases on GaN and SiC, ten of this method's conduction edges were within about 0.8 eV, as often high as low. MgO's was about 3 eV too low, and that of an oxide of Al and Ti 1.5 eV too high. So a change in the barrier for electrons between insulators was no better than predicting none.", "caveats": ["By our own rule, a cell is partly crystallised if its cations' strongest Bragg peak is over half a perfect crystal's. Glassy ones have 0.15 to 0.4 of it, and some lie between.", "The hybrid's gaps of these glasses can miss those of real films by about 2 eV either way. Silica's is 9.9 eV against a measured 8.9 (Afanas'ev and Stesmans, 2000), and MgO's barriers on GaN are 2.3 eV for holes and 0.1 for electrons, against a measured 1.2 and 2.8 (Supardan and colleagues, 2019)."], "quench_ps": 14.1, "partly_crystallised": false, "density_g_cm3": 6.604, "optical_permittivity_zz": 3.335, "gap_ev": {"r2scan": 4.815, "hse06": 5.92, "dielectric_dependent_pbe0": 7.165, "dielectric_dependent_pbe0_with_vibrations": 7.332}, "cations": {"Hf": {"anions_around": 6.292, "median_bond_angstrom": 2.111}, "Si": {"anions_around": 4.1, "median_bond_angstrom": 1.637}}, "largest_force_left_ev_angstrom": 0.042, "structure_from_learned_potential": {"lattice_angstrom": [[11.352, 0.0, 0.0], [0.0, 11.352, 0.0], [0.0, 0.0, 11.352]], "sites_fractional": [["O", 0.9806, 0.854, 0.0654], ["O", 0.5821, 0.674, 0.306], ["O", 0.6904, 0.0861, 0.0151], ["O", 0.7162, 0.6487, 0.7675], ["Hf", 0.9339, 0.2905, 0.5798], ["Si", 0.7814, 0.4754, 0.4977], ["O", 0.2414, 0.0527, 0.2573], ["Hf", 0.3232, 0.414, 0.1834], ["O", 0.6304, 0.0374, 0.2546], ["O", 0.3781, 0.6668, 0.5049], ["Hf", 0.8986, 0.8788, 0.2229], ["O", 0.521, 0.08, 0.827], ["Si", 0.2279, 0.1697, 0.182], ["O", 0.3258, 0.4524, 0.6361], ["O", 0.1352, 0.1574, 0.0756], ["Hf", 0.2273, 0.6326, 0.3989], ["Hf", 0.7823, 0.356, 0.1854], ["Hf", 0.2494, 0.8941, 0.8578], ["O", 0.8401, 0.2636, 0.0503], ["Hf", 0.5622, 0.9782, 0.956], ["O", 0.6969, 0.9147, 0.4115], ["Si", 0.072, 0.357, 0.3263], ["O", 0.4735, 0.8974, 0.4319], ["Hf", 0.0162, 0.5759, 0.1928], ["O", 0.9218, 0.7059, 0.2521], ["O", 0.9035, 0.0891, 0.8993], ["O", 0.451, 0.0039, 0.6232], ["O", 0.0535, 0.9149, 0.3137], ["O", 0.4009, 0.8645, 0.9495], ["O", 0.1853, 0.5366, 0.7932], ["O", 0.1187, 0.4902, 0.3542], ["O", 0.0301, 0.2756, 0.4342], ["O", 0.8988, 0.0493, 0.1174], ["Hf", 0.5674, 0.8596, 0.2832], ["O", 0.7423, 0.9932, 0.6799], ["O", 0.5283, 0.4178, 0.8394], ["O", 0.3814, 0.4547, 0.0214], ["O", 0.7332, 0.8251, 0.1989], ["O", 0.5131, 0.5813, 0.6578], ["O", 0.2947, 0.049, 0.7867], ["Si", 0.4827, 0.5137, 0.9334], ["Hf", 0.6957, 0.6618, 0.1186], ["Hf", 0.2254, 0.5791, 0.9686], ["Hf", 0.3247, 0.894, 0.5346], ["O", 0.9753, 0.8967, 0.5933], ["O", 0.0398, 0.6091, 0.0207], ["O", 0.1864, 0.2896, 0.2649], ["Si", 0.7436, 0.7584, 0.8569], ["O", 0.3697, 0.5224, 0.3234], ["Hf", 0.9046, 0.9863, 0.7297], ["Si", 0.4127, 0.7925, 0.0755], ["O", 0.0673, 0.9344, 0.8487], ["O", 0.9533, 0.1203, 0.6071], ["O", 0.1809, 0.4779, 0.1184], ["O", 0.3905, 0.602, 0.8592], ["O", 0.4941, 0.2317, 0.3359], ["O", 0.7981, 0.704, 0.9785], ["O", 0.9662, 0.3915, 0.237], ["Hf", 0.5077, 0.5767, 0.4317], ["Hf", 0.5345, 0.1745, 0.1748], ["O", 0.5805, 0.5764, 0.0139], ["O", 0.8588, 0.8363, 0.8198], ["O", 0.1964, 0.0087, 0.5206], ["Hf", 0.995, 0.7466, 0.9135], ["O", 0.5322, 0.4102, 0.5025], ["O", 0.0164, 0.3652, 0.7031], ["O", 0.6153, 0.326, 0.1403], ["O", 0.163, 0.6218, 0.569], ["Hf", 0.4733, 0.3877, 0.6747], ["Si", 0.8255, 0.1272, 0.0178], ["O", 0.6693, 0.116, 0.4841], ["O", 0.1732, 0.7358, 0.8928], ["O", 0.3865, 0.8508, 0.2071], ["O", 0.3, 0.8091, 0.6957], ["O", 0.7584, 0.3459, 0.5679], ["O", 0.8039, 0.5268, 0.1479], ["Si", 0.4178, 0.0941, 0.732], ["O", 0.3298, 0.6794, 0.0723], ["O", 0.7524, 0.2117, 0.3091], ["Hf", 0.2075, 0.8758, 0.2289], ["O", 0.2446, 0.8112, 0.3997], ["Si", 0.7328, 0.0599, 0.3598], ["O", 0.3525, 0.2387, 0.1453], ["O", 0.6973, 0.5859, 0.5375], ["O", 0.5551, 0.7962, 0.0943], ["O", 0.4267, 0.2231, 0.6754], ["O", 0.4673, 0.0449, 0.0835], ["Hf", 0.6299, 0.28, 0.4257], ["Hf", 0.6167, 0.9503, 0.5661], ["Si", 0.6357, 0.654, 0.6528], ["Hf", 0.0477, 0.5362, 0.6775], ["O", 0.9187, 0.4921, 0.5279], ["Hf", 0.3187, 0.6202, 0.6887], ["O", 0.873, 0.0244, 0.357], ["O", 0.6061, 0.7824, 0.609], ["O", 0.1972, 0.9244, 0.0481], ["O", 0.6334, 0.8411, 0.8699], ["O", 0.9628, 0.6377, 0.7783], ["Hf", 0.0285, 0.0032, 0.4749], ["O", 0.1546, 0.6898, 0.2426], ["Hf", 0.0463, 0.018, 0.0112], ["O", 0.7292, 0.4371, 0.3686]]}, "structure_after_r2scan": {"lattice_angstrom": [[11.369, -0.054, -0.121], [-0.054, 11.36, 0.053], [-0.121, 0.053, 11.006]], "sites_fractional": [["O", 0.0332, 0.8584, 0.0796], ["O", 0.6137, 0.6719, 0.3114], ["O", 0.709, 0.102, 0.9471], ["O", 0.7211, 0.6545, 0.7924], ["Hf", 0.9247, 0.2811, 0.5864], ["Si", 0.7801, 0.4736, 0.5139], ["O", 0.2051, 0.0474, 0.2304], ["Hf", 0.3222, 0.4041, 0.2339], ["O", 0.6033, 0.0551, 0.2535], ["O", 0.3538, 0.668, 0.5355], ["Hf", 0.8908, 0.887, 0.2052], ["O", 0.5334, 0.0448, 0.7388], ["Si", 0.2135, 0.1707, 0.1587], ["O", 0.3198, 0.4621, 0.6659], ["O", 0.1276, 0.1742, 0.042], ["Hf", 0.2118, 0.6061, 0.4252], ["Hf", 0.7869, 0.3427, 0.1873], ["Hf", 0.2619, 0.9097, 0.8387], ["O", 0.86, 0.2572, 0.0534], ["Hf", 0.5748, 0.9985, 0.9081], ["O", 0.6773, 0.9288, 0.4135], ["Si", 0.0822, 0.342, 0.3416], ["O", 0.4749, 0.8121, 0.4218], ["Hf", 0.9804, 0.5726, 0.1907], ["O", 0.8762, 0.71, 0.229], ["O", 0.9283, 0.1061, 0.8723], ["O", 0.4315, 0.0081, 0.5484], ["O", 0.042, 0.8982, 0.3085], ["O", 0.4173, 0.8717, 0.9354], ["O", 0.1829, 0.5163, 0.8373], ["O", 0.1866, 0.4284, 0.3947], ["O", 0.0268, 0.2564, 0.4421], ["O", 0.896, 0.0324, 0.0815], ["Hf", 0.5624, 0.8632, 0.2732], ["O", 0.7475, 0.9875, 0.6888], ["O", 0.5068, 0.4098, 0.8634], ["O", 0.3932, 0.4708, 0.0728], ["O", 0.7171, 0.8544, 0.1804], ["O", 0.5159, 0.5892, 0.6827], ["O", 0.3054, 0.0614, 0.7495], ["Si", 0.4882, 0.5102, 0.9648], ["Hf", 0.7024, 0.6652, 0.1429], ["Hf", 0.2366, 0.5784, 0.0036], ["Hf", 0.3232, 0.8606, 0.5101], ["O", 0.9673, 0.8866, 0.5782], ["O", 0.06, 0.626, 0.0368], ["O", 0.1733, 0.2688, 0.258], ["Si", 0.7598, 0.7614, 0.8812], ["O", 0.3758, 0.5483, 0.3357], ["Hf", 0.9149, 0.9785, 0.7196], ["Si", 0.4066, 0.8153, 0.0726], ["O", 0.0763, 0.9323, 0.8277], ["O", 0.9499, 0.1097, 0.5979], ["O", 0.1879, 0.4841, 0.1522], ["O", 0.3943, 0.6074, 0.8978], ["O", 0.4805, 0.2949, 0.3137], ["O", 0.8223, 0.71, 0.0022], ["O", 0.9747, 0.3971, 0.2605], ["Hf", 0.5039, 0.618, 0.442], ["Hf", 0.5188, 0.1883, 0.1576], ["O", 0.605, 0.5648, 0.0242], ["O", 0.8728, 0.8355, 0.8298], ["O", 0.1903, 0.975, 0.5019], ["Hf", 0.0178, 0.7447, 0.9071], ["O", 0.5298, 0.439, 0.5097], ["O", 0.015, 0.3387, 0.7183], ["O", 0.6304, 0.3099, 0.1157], ["O", 0.1511, 0.6127, 0.6012], ["Hf", 0.4702, 0.4015, 0.6847], ["Si", 0.8399, 0.1335, 0.9868], ["O", 0.6524, 0.1247, 0.4883], ["O", 0.1933, 0.734, 0.8625], ["O", 0.3926, 0.9049, 0.1897], ["O", 0.3198, 0.8172, 0.6908], ["O", 0.7483, 0.3446, 0.5848], ["O", 0.8063, 0.513, 0.1525], ["Si", 0.415, 0.0959, 0.6666], ["O", 0.287, 0.7345, 0.0939], ["O", 0.7418, 0.2184, 0.3205], ["Hf", 0.1953, 0.8742, 0.2041], ["O", 0.244, 0.7816, 0.3592], ["Si", 0.7163, 0.0701, 0.3598], ["O", 0.3411, 0.2343, 0.1382], ["O", 0.7086, 0.5885, 0.5607], ["O", 0.5297, 0.7593, 0.1143], ["O", 0.4457, 0.2311, 0.6321], ["O", 0.4835, 0.0855, 0.0212], ["Hf", 0.6124, 0.2975, 0.4369], ["Hf", 0.6154, 0.9557, 0.5806], ["Si", 0.6415, 0.6565, 0.6725], ["Hf", 0.0532, 0.5104, 0.7104], ["O", 0.9208, 0.4761, 0.5421], ["Hf", 0.3073, 0.6316, 0.7241], ["O", 0.8549, 0.0243, 0.3386], ["O", 0.6114, 0.7847, 0.6215], ["O", 0.2202, 0.9536, 0.0124], ["O", 0.6529, 0.8448, 0.9069], ["O", 0.963, 0.6207, 0.7969], ["Hf", 0.0246, 0.9967, 0.4609], ["O", 0.0707, 0.6291, 0.3274], ["Hf", 0.0575, 0.023, 0.989], ["O", 0.7302, 0.4357, 0.3787]]}, "run_times": ["r²SCAN and HSE06 on the channel's crystal in our DFT code (8 atoms): 8 s on 16 vCPUs (Intel Xeon).", "melt, quench and vibrations of the glass with PET-MAD, 6 runs (102 atoms): 1,969 to 2,621 s each on 4 vCPUs (AMD EPYC).", "r²SCAN relaxation of the glass in our DFT code, 6 runs (102 atoms): 174 to 953 s each on 16 vCPUs (AMD EPYC, Intel Xeon).", "levels of the glass in our DFT code, once with HSE06 and twice with dielectric-dependent PBE0, 6 runs (102 atoms): 341 to 704 s each on 16 vCPUs (AMD EPYC, Intel Xeon).", "melt and quench of the insulator on the channel with PET-MAD, 10 runs (279 atoms): 894 to 1,581 s each on 16 vCPUs (AMD EPYC, Intel Xeon).", "r²SCAN relaxation of the stack in our DFT code, 10 runs (375 atoms): 176 to 565 s each on 16 vCPUs (AMD EPYC, Intel Xeon)."]}